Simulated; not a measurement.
{"series": "Lone atoms going under Al₃Sc(111)", "what_changes": "the guest", "about": "These values are gathered from the members' own records, and the series may have further members that aren't given here. A pair of members is compared in the methods that have both. The methods disagree on it if two put it in opposite orders, each by more than any stated margin, and it's otherwise too close to tell if one is within that margin. Signs are counted likewise. A percentage is null where the mean size is within the margin. Agreement between methods doesn't show that they're right.", "quantities": [{"quantity": "the shallow state's energy over that on the face, in eV", "methods_and_checks": ["Plane-wave PAW DFT in VASP 6.6.1, with its usual datasets at 450 eV. rev-vdW-DF2 made the structures, from the proposals of the learned potential PET-MAD. RPBE, BEEF-vdW and r²SCAN+rVV10 are single points on those, with all lengths scaled to each one's own lattice. The face is an ideal one, in a small cell with no other defect, and energies are electronic unless they say otherwise. The shallow zone is the first 2 to 3 Å under the face, and the deep one the next as many. The values are for one atom going under, while any others stay on the face. Our check against measurements, mostly quoted ones, had only lone atoms in pure metals, with no halogen and only two on a lattice site. It added the interstitials' zero-point energies. For the deepest H's energy against the enthalpy of solution in the bulk, in 14 cases (H), rev-vdW-DF2 was off by a mean 0.11 eV (24% of their mean size), and by 21% in the changes between them, which met our mark. The first figure is 42% in RPBE, 52% in BEEF-vdW and 23% in r²SCAN+rVV10. For the face's state against the deepest, beside the enthalpy of segregation, in 15 cases (C, S, Si and H), rev-vdW-DF2 was off by a mean 0.29 eV (23% of their mean size), and by 56% in the changes between them, which missed our mark. The first figure is 25% in RPBE, 25% in BEEF-vdW and 30% in r²SCAN+rVV10. Those on a lattice site were off by 0.70 eV (50%) and 0.75 eV (79%), against measurements that we had marked beforehand as weak. For the barriers against measured ones, most of which are of diffusion in the bulk and were set beside the inner hop's, in 15 cases (C, H, N and O), rev-vdW-DF2 was off by a mean 0.24 eV (18% of their mean size), and by 34% in the changes between them, which missed our mark. The first figure is 17% in RPBE, 19% in BEEF-vdW and 19% in r²SCAN+rVV10."], "members": [{"member": "H", "rev-vdW-DF2": 0.6, "RPBE": 0.66, "BEEF-vdW": 0.7, "r²SCAN+rVV10": 0.72}, {"member": "B", "note": "The shallow state has one of the film's atoms 1.3 Å off its site, so its energy includes that rearrangement. The deep state has one of the film's atoms 1.3 Å off its site, so its energy includes that rearrangement.", "rev-vdW-DF2": -0.08, "RPBE": 0.02, "BEEF-vdW": -0.04, "r²SCAN+rVV10": -0.01}, {"member": "C", "note": "The deep state may be a magnet, as its test with spin gave no usable energy.", "rev-vdW-DF2": -0.52, "RPBE": -0.4, "BEEF-vdW": -0.35, "r²SCAN+rVV10": -0.39}, {"member": "N", "rev-vdW-DF2": -0.12, "RPBE": 0.14, "BEEF-vdW": 0.11, "r²SCAN+rVV10": -0.03}, {"member": "O", "rev-vdW-DF2": 1.1, "RPBE": 1.29, "BEEF-vdW": 1.29, "r²SCAN+rVV10": 1.26}, {"member": "F", "rev-vdW-DF2": 1.84, "RPBE": 2.06, "BEEF-vdW": 2.02, "r²SCAN+rVV10": 2.04}, {"member": "P", "note": "The shallow state has one of the film's atoms 1.4 Å off its site, so its energy includes that rearrangement. The shallow state isn't the lowest that was found. A structure with one of the film's atoms moved by over 1.5 Å lies 1.15 eV lower, in rev-vdW-DF2 on the structures' mesh, and such structures weren't sought for themselves. The deep state has one of the film's atoms 1.2 Å off its site, so its energy includes that rearrangement. The deep state isn't the lowest that was found. A structure with one of the film's atoms moved by over 1.5 Å lies 1.47 eV lower, in rev-vdW-DF2 on the structures' mesh, and such structures weren't sought for themselves.", "rev-vdW-DF2": 1.5, "RPBE": 1.59, "BEEF-vdW": 1.7, "r²SCAN+rVV10": 1.74}, {"member": "S", "note": "The shallow state isn't the lowest that was found. A structure with one of the film's atoms moved by over 1.5 Å lies 1.15 eV lower, in rev-vdW-DF2 on the structures' mesh, and such structures weren't sought for themselves. The deep state isn't the lowest that was found. A structure with one of the film's atoms moved by over 1.5 Å lies 1.53 eV lower, in rev-vdW-DF2 on the structures' mesh, and such structures weren't sought for themselves.", "rev-vdW-DF2": 2.4, "RPBE": 2.68, "BEEF-vdW": 2.76, "r²SCAN+rVV10": 2.86}], "agreement": {"margin": 0.05, "all methods": {"on_each_member's_sign": {"agree": 6, "disagree": 1, "too_close_to_tell": 1}, "on_each_pair's_order": {"agree": 27, "disagree": 0, "too_close_to_tell": 1}}, "RPBE against rev-vdW-DF2": {"on_each_member's_sign": {"agree": 6, "disagree": 1, "too_close_to_tell": 1}, "on_each_pair's_order": {"agree": 27, "disagree": 0, "too_close_to_tell": 1}, "mean_difference": 0.165, "mean_absolute_difference_as_percent_of_the_mean_size": 16.2, "mean_absolute_difference_in_changes_between_members_as_percent_of_their_mean_size": 7.9}, "BEEF-vdW against rev-vdW-DF2": {"on_each_member's_sign": {"agree": 6, "disagree": 1, "too_close_to_tell": 1}, "on_each_pair's_order": {"agree": 27, "disagree": 0, "too_close_to_tell": 1}, "mean_difference": 0.184, "mean_absolute_difference_as_percent_of_the_mean_size": 18.0, "mean_absolute_difference_in_changes_between_members_as_percent_of_their_mean_size": 8.4}, "r²SCAN+rVV10 against rev-vdW-DF2": {"on_each_member's_sign": {"agree": 6, "disagree": 0, "too_close_to_tell": 2}, "on_each_pair's_order": {"agree": 27, "disagree": 0, "too_close_to_tell": 1}, "mean_difference": 0.184, "mean_absolute_difference_as_percent_of_the_mean_size": 18.0, "mean_absolute_difference_in_changes_between_members_as_percent_of_their_mean_size": 10.6}}}, {"quantity": "the deep state's energy over that on the face, in eV", "methods_and_checks": ["Plane-wave PAW DFT in VASP 6.6.1, with its usual datasets at 450 eV. rev-vdW-DF2 made the structures, from the proposals of the learned potential PET-MAD. RPBE, BEEF-vdW and r²SCAN+rVV10 are single points on those, with all lengths scaled to each one's own lattice. The face is an ideal one, in a small cell with no other defect, and energies are electronic unless they say otherwise. The shallow zone is the first 2 to 3 Å under the face, and the deep one the next as many. The values are for one atom going under, while any others stay on the face. Our check against measurements, mostly quoted ones, had only lone atoms in pure metals, with no halogen and only two on a lattice site. It added the interstitials' zero-point energies. For the deepest H's energy against the enthalpy of solution in the bulk, in 14 cases (H), rev-vdW-DF2 was off by a mean 0.11 eV (24% of their mean size), and by 21% in the changes between them, which met our mark. The first figure is 42% in RPBE, 52% in BEEF-vdW and 23% in r²SCAN+rVV10. For the face's state against the deepest, beside the enthalpy of segregation, in 15 cases (C, S, Si and H), rev-vdW-DF2 was off by a mean 0.29 eV (23% of their mean size), and by 56% in the changes between them, which missed our mark. The first figure is 25% in RPBE, 25% in BEEF-vdW and 30% in r²SCAN+rVV10. Those on a lattice site were off by 0.70 eV (50%) and 0.75 eV (79%), against measurements that we had marked beforehand as weak. For the barriers against measured ones, most of which are of diffusion in the bulk and were set beside the inner hop's, in 15 cases (C, H, N and O), rev-vdW-DF2 was off by a mean 0.24 eV (18% of their mean size), and by 34% in the changes between them, which missed our mark. The first figure is 17% in RPBE, 19% in BEEF-vdW and 19% in r²SCAN+rVV10."], "members": [{"member": "H", "rev-vdW-DF2": 0.87, "RPBE": 0.89, "BEEF-vdW": 0.96, "r²SCAN+rVV10": 0.98}, {"member": "B", "note": "The shallow state has one of the film's atoms 1.3 Å off its site, so its energy includes that rearrangement. The deep state has one of the film's atoms 1.3 Å off its site, so its energy includes that rearrangement.", "rev-vdW-DF2": 0.41, "RPBE": 0.49, "BEEF-vdW": 0.48, "r²SCAN+rVV10": 0.53}, {"member": "C", "note": "The deep state may be a magnet, as its test with spin gave no usable energy.", "rev-vdW-DF2": -0.23, "RPBE": -0.13, "BEEF-vdW": -0.07, "r²SCAN+rVV10": -0.09}, {"member": "N", "rev-vdW-DF2": 0.17, "RPBE": 0.41, "BEEF-vdW": 0.41, "r²SCAN+rVV10": 0.26}, {"member": "O", "rev-vdW-DF2": 1.41, "RPBE": 1.53, "BEEF-vdW": 1.57, "r²SCAN+rVV10": 1.53}, {"member": "F", "rev-vdW-DF2": 2.13, "RPBE": 2.29, "BEEF-vdW": 2.33, "r²SCAN+rVV10": 2.31}, {"member": "Si", "note": "The shallow state isn't the lowest that was found. A structure with one of the film's atoms moved by over 1.5 Å lies 0.78 eV lower, in rev-vdW-DF2 on the structures' mesh, and such structures weren't sought for themselves. The deep state has one of the film's atoms 1.3 Å off its site, so its energy includes that rearrangement. The deep state isn't the lowest that was found. A structure with one of the film's atoms moved by over 1.5 Å lies 1.72 eV lower, in rev-vdW-DF2 on the structures' mesh, and such structures weren't sought for themselves.", "rev-vdW-DF2": 2.25, "RPBE": 2.18, "BEEF-vdW": 2.34, "r²SCAN+rVV10": 2.47}, {"member": "P", "note": "The shallow state has one of the film's atoms 1.4 Å off its site, so its energy includes that rearrangement. The shallow state isn't the lowest that was found. A structure with one of the film's atoms moved by over 1.5 Å lies 1.15 eV lower, in rev-vdW-DF2 on the structures' mesh, and such structures weren't sought for themselves. The deep state has one of the film's atoms 1.2 Å off its site, so its energy includes that rearrangement. The deep state isn't the lowest that was found. A structure with one of the film's atoms moved by over 1.5 Å lies 1.47 eV lower, in rev-vdW-DF2 on the structures' mesh, and such structures weren't sought for themselves.", "rev-vdW-DF2": 2.33, "RPBE": 2.37, "BEEF-vdW": 2.52, "r²SCAN+rVV10": 2.62}, {"member": "S", "note": "The shallow state isn't the lowest that was found. A structure with one of the film's atoms moved by over 1.5 Å lies 1.15 eV lower, in rev-vdW-DF2 on the structures' mesh, and such structures weren't sought for themselves. The deep state isn't the lowest that was found. A structure with one of the film's atoms moved by over 1.5 Å lies 1.53 eV lower, in rev-vdW-DF2 on the structures' mesh, and such structures weren't sought for themselves.", "rev-vdW-DF2": 3.4, "RPBE": 3.6, "BEEF-vdW": 3.77, "r²SCAN+rVV10": 3.91}, {"member": "Cl", "note": "The deep state has one of the film's atoms 1.3 Å off its site, so its energy includes that rearrangement.", "rev-vdW-DF2": 4.88, "RPBE": 5.12, "BEEF-vdW": 5.3, "r²SCAN+rVV10": 5.48}], "agreement": {"margin": 0.05, "all methods": {"on_each_member's_sign": {"agree": 10, "disagree": 0}, "on_each_pair's_order": {"agree": 44, "disagree": 1}}, "RPBE against rev-vdW-DF2": {"on_each_member's_sign": {"agree": 10, "disagree": 0}, "on_each_pair's_order": {"agree": 44, "disagree": 1}, "mean_difference": 0.113, "mean_absolute_difference_as_percent_of_the_mean_size": 7.0, "mean_absolute_difference_in_changes_between_members_as_percent_of_their_mean_size": 6.5}, "BEEF-vdW against rev-vdW-DF2": {"on_each_member's_sign": {"agree": 10, "disagree": 0}, "on_each_pair's_order": {"agree": 44, "disagree": 0, "too_close_to_tell": 1}, "mean_difference": 0.199, "mean_absolute_difference_as_percent_of_the_mean_size": 11.0, "mean_absolute_difference_in_changes_between_members_as_percent_of_their_mean_size": 7.2}, "r²SCAN+rVV10 against rev-vdW-DF2": {"on_each_member's_sign": {"agree": 10, "disagree": 0}, "on_each_pair's_order": {"agree": 45, "disagree": 0}, "mean_difference": 0.238, "mean_absolute_difference_as_percent_of_the_mean_size": 13.2, "mean_absolute_difference_in_changes_between_members_as_percent_of_their_mean_size": 10.3}}}, {"quantity": "the barrier from the face to the shallow state, in eV", "methods_and_checks": ["Plane-wave PAW DFT in VASP 6.6.1, with its usual datasets at 450 eV. rev-vdW-DF2 made the structures, from the proposals of the learned potential PET-MAD. RPBE, BEEF-vdW and r²SCAN+rVV10 are single points on those, with all lengths scaled to each one's own lattice. The face is an ideal one, in a small cell with no other defect, and energies are electronic unless they say otherwise. The shallow zone is the first 2 to 3 Å under the face, and the deep one the next as many. The values are for one atom going under, while any others stay on the face. Our check against measurements, mostly quoted ones, had only lone atoms in pure metals, with no halogen and only two on a lattice site. It added the interstitials' zero-point energies. For the deepest H's energy against the enthalpy of solution in the bulk, in 14 cases (H), rev-vdW-DF2 was off by a mean 0.11 eV (24% of their mean size), and by 21% in the changes between them, which met our mark. The first figure is 42% in RPBE, 52% in BEEF-vdW and 23% in r²SCAN+rVV10. For the face's state against the deepest, beside the enthalpy of segregation, in 15 cases (C, S, Si and H), rev-vdW-DF2 was off by a mean 0.29 eV (23% of their mean size), and by 56% in the changes between them, which missed our mark. The first figure is 25% in RPBE, 25% in BEEF-vdW and 30% in r²SCAN+rVV10. Those on a lattice site were off by 0.70 eV (50%) and 0.75 eV (79%), against measurements that we had marked beforehand as weak. For the barriers against measured ones, most of which are of diffusion in the bulk and were set beside the inner hop's, in 15 cases (C, H, N and O), rev-vdW-DF2 was off by a mean 0.24 eV (18% of their mean size), and by 34% in the changes between them, which missed our mark. The first figure is 17% in RPBE, 19% in BEEF-vdW and 19% in r²SCAN+rVV10."], "members": [{"member": "H", "rev-vdW-DF2": 0.62, "RPBE": 0.68, "BEEF-vdW": 0.73, "r²SCAN+rVV10": 0.74}, {"member": "B", "note": "The shallow state has one of the film's atoms 1.3 Å off its site, so its energy includes that rearrangement. The deep state has one of the film's atoms 1.3 Å off its site, so its energy includes that rearrangement.", "rev-vdW-DF2": 0.63, "RPBE": 0.82, "BEEF-vdW": 0.74, "r²SCAN+rVV10": 0.9}, {"member": "C", "note": "The deep state may be a magnet, as its test with spin gave no usable energy.", "rev-vdW-DF2": 0.68, "RPBE": 0.74, "BEEF-vdW": 0.8, "r²SCAN+rVV10": 0.9}, {"member": "N", "rev-vdW-DF2": 0.34, "RPBE": 0.5, "BEEF-vdW": 0.49, "r²SCAN+rVV10": 0.45}, {"member": "O", "rev-vdW-DF2": 1.47, "RPBE": 1.66, "BEEF-vdW": 1.63, "r²SCAN+rVV10": 1.68}, {"member": "F", "rev-vdW-DF2": 1.93, "RPBE": 2.14, "BEEF-vdW": 2.12, "r²SCAN+rVV10": 2.15}, {"member": "P", "note": "The shallow state has one of the film's atoms 1.4 Å off its site, so its energy includes that rearrangement. The shallow state isn't the lowest that was found. A structure with one of the film's atoms moved by over 1.5 Å lies 1.15 eV lower, in rev-vdW-DF2 on the structures' mesh, and such structures weren't sought for themselves. The deep state has one of the film's atoms 1.2 Å off its site, so its energy includes that rearrangement. The deep state isn't the lowest that was found. A structure with one of the film's atoms moved by over 1.5 Å lies 1.47 eV lower, in rev-vdW-DF2 on the structures' mesh, and such structures weren't sought for themselves.", "rev-vdW-DF2": 1.58, "RPBE": 1.71, "BEEF-vdW": 1.79, "r²SCAN+rVV10": 1.92}], "agreement": {"margin": 0.05, "all methods": {"on_each_member's_sign": {"agree": 7, "disagree": 0}, "on_each_pair's_order": {"agree": 18, "disagree": 1, "too_close_to_tell": 2}}, "RPBE against rev-vdW-DF2": {"on_each_member's_sign": {"agree": 7, "disagree": 0}, "on_each_pair's_order": {"agree": 18, "disagree": 0, "too_close_to_tell": 3}, "mean_difference": 0.143, "mean_absolute_difference_as_percent_of_the_mean_size": 13.8, "mean_absolute_difference_in_changes_between_members_as_percent_of_their_mean_size": 10.2}, "BEEF-vdW against rev-vdW-DF2": {"on_each_member's_sign": {"agree": 7, "disagree": 0}, "on_each_pair's_order": {"agree": 19, "disagree": 0, "too_close_to_tell": 2}, "mean_difference": 0.15, "mean_absolute_difference_as_percent_of_the_mean_size": 14.5, "mean_absolute_difference_in_changes_between_members_as_percent_of_their_mean_size": 6.6}, "r²SCAN+rVV10 against rev-vdW-DF2": {"on_each_member's_sign": {"agree": 7, "disagree": 0}, "on_each_pair's_order": {"agree": 19, "disagree": 0, "too_close_to_tell": 2}, "mean_difference": 0.213, "mean_absolute_difference_as_percent_of_the_mean_size": 20.6, "mean_absolute_difference_in_changes_between_members_as_percent_of_their_mean_size": 13.3}}}, {"quantity": "the barrier from the shallow state to the deep state, in eV", "methods_and_checks": ["Plane-wave PAW DFT in VASP 6.6.1, with its usual datasets at 450 eV. rev-vdW-DF2 made the structures, from the proposals of the learned potential PET-MAD. RPBE, BEEF-vdW and r²SCAN+rVV10 are single points on those, with all lengths scaled to each one's own lattice. The face is an ideal one, in a small cell with no other defect, and energies are electronic unless they say otherwise. The shallow zone is the first 2 to 3 Å under the face, and the deep one the next as many. The values are for one atom going under, while any others stay on the face. Our check against measurements, mostly quoted ones, had only lone atoms in pure metals, with no halogen and only two on a lattice site. It added the interstitials' zero-point energies. For the deepest H's energy against the enthalpy of solution in the bulk, in 14 cases (H), rev-vdW-DF2 was off by a mean 0.11 eV (24% of their mean size), and by 21% in the changes between them, which met our mark. The first figure is 42% in RPBE, 52% in BEEF-vdW and 23% in r²SCAN+rVV10. For the face's state against the deepest, beside the enthalpy of segregation, in 15 cases (C, S, Si and H), rev-vdW-DF2 was off by a mean 0.29 eV (23% of their mean size), and by 56% in the changes between them, which missed our mark. The first figure is 25% in RPBE, 25% in BEEF-vdW and 30% in r²SCAN+rVV10. Those on a lattice site were off by 0.70 eV (50%) and 0.75 eV (79%), against measurements that we had marked beforehand as weak. For the barriers against measured ones, most of which are of diffusion in the bulk and were set beside the inner hop's, in 15 cases (C, H, N and O), rev-vdW-DF2 was off by a mean 0.24 eV (18% of their mean size), and by 34% in the changes between them, which missed our mark. The first figure is 17% in RPBE, 19% in BEEF-vdW and 19% in r²SCAN+rVV10."], "members": [{"member": "H", "rev-vdW-DF2": 0.37, "RPBE": 0.33, "BEEF-vdW": 0.35, "r²SCAN+rVV10": 0.36}, {"member": "B", "note": "The shallow state has one of the film's atoms 1.3 Å off its site, so its energy includes that rearrangement. The deep state has one of the film's atoms 1.3 Å off its site, so its energy includes that rearrangement.", "rev-vdW-DF2": 1.8, "RPBE": 1.76, "BEEF-vdW": 1.9, "r²SCAN+rVV10": 2.14}, {"member": "C", "note": "The deep state may be a magnet, as its test with spin gave no usable energy.", "rev-vdW-DF2": 1.98, "RPBE": 1.91, "BEEF-vdW": 1.98, "r²SCAN+rVV10": 2.17}, {"member": "N", "rev-vdW-DF2": 1.37, "RPBE": 1.25, "BEEF-vdW": 1.33, "r²SCAN+rVV10": 1.46}, {"member": "O", "rev-vdW-DF2": 0.45, "RPBE": 0.42, "BEEF-vdW": 0.43, "r²SCAN+rVV10": 0.43}, {"member": "F", "rev-vdW-DF2": 0.43, "RPBE": 0.35, "BEEF-vdW": 0.43, "r²SCAN+rVV10": 0.38}], "agreement": {"margin": 0.05, "all methods": {"on_each_member's_sign": {"agree": 6, "disagree": 0}, "on_each_pair's_order": {"agree": 12, "disagree": 0, "too_close_to_tell": 3}}, "RPBE against rev-vdW-DF2": {"on_each_member's_sign": {"agree": 6, "disagree": 0}, "on_each_pair's_order": {"agree": 13, "disagree": 0, "too_close_to_tell": 2}, "mean_difference": -0.0633, "mean_absolute_difference_as_percent_of_the_mean_size": 5.9, "mean_absolute_difference_in_changes_between_members_as_percent_of_their_mean_size": 4.6}, "BEEF-vdW against rev-vdW-DF2": {"on_each_member's_sign": {"agree": 6, "disagree": 0}, "on_each_pair's_order": {"agree": 14, "disagree": 0, "too_close_to_tell": 1}, "mean_difference": 0.00333, "mean_absolute_difference_as_percent_of_the_mean_size": 2.8, "mean_absolute_difference_in_changes_between_members_as_percent_of_their_mean_size": 6.0}, "r²SCAN+rVV10 against rev-vdW-DF2": {"on_each_member's_sign": {"agree": 6, "disagree": 0}, "on_each_pair's_order": {"agree": 12, "disagree": 0, "too_close_to_tell": 3}, "mean_difference": 0.09, "mean_absolute_difference_as_percent_of_the_mean_size": 10.9, "mean_absolute_difference_in_changes_between_members_as_percent_of_their_mean_size": 20.5}}}]}